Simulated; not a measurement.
{"material": "CoAl on BAs(110)", "family": "semiconductors under one contact", "design": {"semiconductor": "BAs", "face": "(110)", "contact": "CoAl"}, "name": "CoAl on BAs(110)", "semiconductor": "BAs", "semiconductor_face": "(110)", "contact": "CoAl", "contact_structure": "CsCl type", "contact_space_group": "Pm-3m", "spin": "none, so any magnetic order is left out", "terminating_element": null, "segregated_element": null, "method": "Periodic cells of alternating semiconductor and contact, each with two interfaces and its own orientation of the contact, which takes the strain. The learned potential PET-MAD chose each cell's endings and arrangement. Our DFT code then relaxed all but the semiconductor's middle in r²SCAN (PAW, 480 eV). A barrier joins r²SCAN's Fermi level to the bulk's HSE06 band edges through the electrostatic potential in that middle, with spin–orbit coupling in the valence edge. It and the interface energy are means of the cell's two interfaces. The interface energy is against the bulk semiconductor and the strained contact, whose strain energy is the learned potential's, at the chemical potentials given, which are in the middle of any range that is left free, and against the pure element for any added atoms. That with no reservoir has each cell at the potentials that favour it least, of those that the two crystals allow. A relaxation has settled once its forces are under 0.12 eV/Å and the next step promises under 0.03 eV, or once they are under 0.35 eV/Å and two steps have gained under 0.03 eV.", "check_against_measurements": {"summary": "The calculated electron barriers were compared with 84 published values, for cleanly laid metals and a few silicides on 16 semiconductors, and their difference between two semiconductors under one contact was 0.42 eV off (root mean square), or 0.38 eV without two partly finished cases. Diamond, SiC, GaN and ZnO were then set aside, as their barriers had been 0.6 to 1.2 eV off in separate checks of changing the contact, and on the other eleven it was 0.30 eV off, against 0.58 eV for predicting none, with barriers that were 0.16 eV too low on average, and nearly 0.4 eV on ZnS, ZnTe and CdTe. The difference between two contacts on one III–V crystal was worse than predicting none, and so was that between two nitrides or other such compounds on Si or Ge. On Ge, counting a later comparison, six of the seven contacts that were calculated under 0.35 eV measure 0.49 to 0.60. The ordered alloys, InAs, GaSb, AlSb, AlP, BP, BAs, BeTe, CdSe, the polar faces of CdS, compound contacts on any of these but Si and Ge, hole barriers, interface energies and the effect of changing the face are unchecked.", "properties": {"electron barrier": {"bar": "missed, with an error in a change of 0.42 eV, against a bar of 0.40 and 1.50 for predicting no change, once two partly finished cases are counted", "least_change_taken_as_resolved": "0.45 eV"}}, "failed": {"a barrier's change between two contacts on one III–V crystal": "an error in a change of 0.22 eV, against a bar of 0.40 and 0.17 for predicting no change", "a barrier's change between two nitrides or other such compounds on Si or Ge": "an error in a change of 0.36 eV, against a bar of 0.40 and 0.26 for predicting no change"}}, "notes": ["arsenic's chemical potential is against its layers as r²SCAN relaxed them, which lie much further apart than in grey arsenic", "every interface is clean and at 0 K; the search lets the outer 3 to 4 Å of each crystal mix, which for a reactive metal can take up most or all of the contact, as that may be only 11 Å thick", "the search is short and can miss the lowest arrangement, and the barriers have no image lowering or band bending", "the k-mesh is shifted to leave out the zone's centre, so states at a band's very edge aren't sampled; a negative barrier means that the Fermi level lies in the band, and its size is rough", "VASP supplied the band edges' small steps from the k-mesh to the true extrema, and the spin–orbit shift"], "caution": "Some of these results are doubtful; see the notes after them.", "electron_barrier_eV": 1.46, "hole_barrier_eV": 0.3, "hse06_band_gap_eV": 1.76, "interface_energy_J_per_m2": 1.75, "interface_energy_with_no_reservoir_J_per_m2": 2.02, "values_are": "means over the cells", "cells_without_a_result": 0, "barrier_standard_error_eV": 0.2, "barrier_standard_error_is": "from these cells' scatter", "chemical_potentials_against_the_elements_eV": {"B": -0.1, "As": -0.1, "Co": -0.54, "Al": -0.54}, "cells": [{"contact_face": "(100)", "contact_strains_percent": [3.8, -2.1], "area_angstrom2": 48.6, "formula": "Al30As33B33Co24", "electron_barrier_eV": 1.65, "hole_barrier_eV": 0.11, "interface_energy_J_per_m2": 1.52, "k_mesh": [4, 4, 1], "largest_force_eV_per_angstrom": 0.042, "relaxation_settled": true, "thickest_mixed_layer_angstrom": 0.0, "contact_atoms": 54, "contact_atoms_over_3.6_angstrom_from_the_semiconductors": 42, "structure_from_the_learned_potential": {"lattice_angstrom": [[3.384, 4.786, 0.0], [-6.769, 4.786, 0.0], [1.121, 1.593, 32.702]], "species": ["Al", "Al", "Al", "Al", "Al", "Al", "Co", "Co", "Co", "Co", "Co", "Co", "Al", "Al", "Al", "Al", "Al", "Al", "B", "B", "B", "As", "As", "As", "As", "As", "As", "B", "B", "B", "B", "As", "B", "As", "B", "As", "B", "As", "B", "As", "B", "As", "B", "As", "B", "As", "B", "As", "B", "As", "B", "As", "B", "As", "B", "As", "B", "As", "B", "As", "B", "As", "B", "As", "B", "As", "B", "As", "B", "As", "B", "As", "B", "B", "B", "As", "As", "As", "As", "As", "As", "B", "B", "B", "Al", "Al", "Al", "Al", "Al", "Al", "Co", "Co", "Co", "Co", "Co", "Co", "Al", "Al", "Al", "Al", "Al", "Al", "Co", "Co", "Co", "Co", "Co", "Co", "Al", "Al", "Al", "Al", "Al", "Al", "Co", "Co", "Co", "Co", "Co", "Co"], "cartesian_positions_angstrom": [[-5.64, 5.92, -13.545], [-1.692, 6.709, -13.54], [-1.131, 2.716, -13.528], [0.556, 5.112, -13.526], [-3.388, 4.319, -13.523], [-3.948, 8.313, -13.518], [-0.853, 0.727, -12.131], [-3.652, 6.338, -12.123], [-1.432, 4.688, -12.117], [-5.346, 3.939, -12.11], [0.848, 3.128, -12.102], [-3.114, 2.3, -12.099], [-5.602, 5.987, -10.765], [-1.709, 6.739, -10.746], [-1.19, 2.642, -10.64], [0.468, 5.006, -10.634], [-3.389, 4.297, -10.612], [-3.852, 8.453, -10.534], [-3.444, 9.467, -8.476], [-3.363, 4.752, -8.458], [0.037, 4.914, -8.439], [-1.606, 1.294, -8.423], [-1.706, 6.003, -8.406], [-5.098, 5.869, -8.389], [0.033, 3.63, -6.823], [-3.376, 3.587, -6.789], [-3.415, 8.345, -6.779], [1.669, 2.371, -6.762], [-1.697, 7.201, -6.742], [-1.665, 2.442, -6.725], [-3.383, 4.785, -5.084], [-1.69, 5.988, -5.074], [-0.01, -0.016, -5.082], [-5.088, 5.971, -5.072], [0.014, 4.8, -5.087], [-1.678, 1.212, -5.071], [-1.692, 7.18, -3.384], [-3.384, 3.59, -3.384], [-5.077, 7.18, -3.384], [-3.384, 8.376, -3.384], [-1.692, 2.393, -3.384], [0.0, 3.59, -3.384], [-3.384, 4.786, -1.692], [-1.692, 5.983, -1.692], [-6.769, 4.786, -1.692], [-5.077, 5.983, -1.692], [0.0, 4.786, -1.692], [-1.692, 1.197, -1.692], [-1.692, 7.18, 0.0], [-3.384, 3.59, 0.0], [1.692, 2.393, 0.0], [-3.384, 8.376, 0.0], [-1.692, 2.393, 0.0], [0.0, 3.59, 0.0], [-3.384, 4.786, 1.692], [-1.692, 5.983, 1.692], [0.0, 0.0, 1.692], [-5.077, 5.983, 1.692], [0.0, 4.786, 1.692], [1.692, 5.983, 1.692], [-1.692, 7.18, 3.384], [-3.384, 3.59, 3.384], [-5.077, 7.18, 3.384], [-3.384, 8.376, 3.384], [-1.692, 2.393, 3.384], [0.0, 3.59, 3.384], [-3.398, 4.769, 5.083], [-1.707, 5.969, 5.072], [0.011, 0.012, 5.086], [-5.065, 5.996, 5.072], [-0.002, 4.784, 5.084], [-1.693, 1.2, 5.074], [1.713, 2.44, 6.726], [-1.703, 2.411, 6.744], [-1.721, 7.154, 6.763], [-3.421, 3.554, 6.779], [0.003, 3.584, 6.787], [-3.358, 8.413, 6.821], [-1.723, 5.863, 8.387], [-1.712, 1.21, 8.407], [-4.996, 6.076, 8.423], [0.032, 0.122, 8.437], [0.013, 4.75, 8.454], [-3.453, 4.676, 8.474], [-3.853, 3.669, 10.531], [-0.01, 4.293, 10.606], [-6.306, 5.0, 10.63], [-4.58, 7.42, 10.641], [-1.714, 1.949, 10.745], [-2.219, 5.989, 10.765], [0.265, 2.299, 12.101], [-2.542, 7.913, 12.106], [-1.967, 3.938, 12.111], [1.947, 4.685, 12.116], [-0.272, 6.334, 12.125], [-4.241, 5.511, 12.134], [-3.953, 3.523, 13.519], [-0.009, 4.317, 13.523], [-6.219, 5.11, 13.526], [-4.522, 7.5, 13.529], [-1.698, 1.92, 13.54], [-2.261, 5.918, 13.546], [-0.288, 6.314, 14.955], [1.965, 4.709, 14.955], [-2.545, 7.91, 14.952], [-1.98, 3.919, 14.955], [0.274, 2.32, 14.95], [-4.24, 5.51, 14.958], [-3.956, 3.518, 16.351], [-1.701, 1.922, 16.351], [-6.214, 5.115, 16.351], [-2.265, 5.913, 16.353], [-0.008, 4.315, 16.35], [-4.521, 7.506, 16.35], [-0.291, 6.305, 17.748], [1.967, 4.717, 17.751], [-2.545, 7.91, 17.748], [-1.982, 3.915, 17.752], [0.272, 2.32, 17.745], [-4.238, 5.514, 17.75]]}, "structure_relaxed_in_r2scan": {"lattice_angstrom": [[3.384, 4.786, 0.0], [-6.769, 4.786, 0.0], [1.124, 1.583, 32.673]], "species": ["Al", "Al", "Al", "Al", "Al", "Al", "Co", "Co", "Co", "Co", "Co", "Co", "Al", "Al", "Al", "Al", "Al", "Al", "B", "B", "B", "As", "As", "As", "As", "As", "As", "B", "B", "B", "B", "As", "B", "As", "B", "As", "B", "As", "B", "As", "B", "As", "B", "As", "B", "As", "B", "As", "B", "As", "B", "As", "B", "As", "B", "As", "B", "As", "B", "As", "B", "As", "B", "As", "B", "As", "B", "As", "B", "As", "B", "As", "B", "B", "B", "As", "As", "As", "As", "As", "As", "B", "B", "B", "Al", "Al", "Al", "Al", "Al", "Al", "Co", "Co", "Co", "Co", "Co", "Co", "Al", "Al", "Al", "Al", "Al", "Al", "Co", "Co", "Co", "Co", "Co", "Co", "Al", "Al", "Al", "Al", "Al", "Al", "Co", "Co", "Co", "Co", "Co", "Co"], "cartesian_positions_angstrom": [[-5.643, 5.933, -13.52], [-1.694, 6.719, -13.519], [-1.131, 2.725, -13.504], [0.554, 5.119, -13.505], [-3.39, 4.329, -13.502], [-3.95, 8.328, -13.494], [-0.857, 0.741, -12.102], [-3.648, 6.354, -12.102], [-1.444, 4.691, -12.102], [-5.343, 3.951, -12.1], [0.848, 3.143, -12.082], [-3.115, 2.304, -12.088], [-5.594, 6.004, -10.758], [-1.704, 6.758, -10.736], [-1.195, 2.661, -10.613], [0.452, 5.008, -10.632], [-3.394, 4.3, -10.591], [-3.846, 8.453, -10.507], [-3.45, 9.454, -8.482], [-3.358, 4.75, -8.453], [0.037, 4.906, -8.442], [-1.6, 1.287, -8.42], [-1.702, 6.001, -8.407], [-5.101, 5.86, -8.389], [0.031, 3.624, -6.807], [-3.375, 3.581, -6.775], [-3.416, 8.334, -6.769], [1.667, 2.372, -6.754], [-1.694, 7.204, -6.729], [-1.666, 2.45, -6.713], [-3.385, 4.787, -5.079], [-1.69, 5.981, -5.074], [-0.011, -0.015, -5.078], [-5.088, 5.967, -5.073], [0.013, 4.802, -5.082], [-1.677, 1.207, -5.07], [-1.692, 7.18, -3.384], [-3.384, 3.59, -3.384], [-5.077, 7.18, -3.384], [-3.384, 8.376, -3.384], [-1.692, 2.393, -3.384], [0.0, 3.59, -3.384], [-3.384, 4.786, -1.692], [-1.692, 5.983, -1.692], [-6.769, 4.786, -1.692], [-5.077, 5.983, -1.692], [0.0, 4.786, -1.692], [-1.692, 1.197, -1.692], [-1.692, 7.18, 0.0], [-3.384, 3.59, 0.0], [1.692, 2.393, 0.0], [-3.384, 8.376, 0.0], [-1.692, 2.393, 0.0], [0.0, 3.59, 0.0], [-3.384, 4.786, 1.692], [-1.692, 5.983, 1.692], [0.0, 0.0, 1.692], [-5.077, 5.983, 1.692], [0.0, 4.786, 1.692], [1.692, 5.983, 1.692], [-1.692, 7.18, 3.384], [-3.384, 3.59, 3.384], [-5.077, 7.18, 3.384], [-3.384, 8.376, 3.384], [-1.692, 2.393, 3.384], [0.0, 3.59, 3.384], [-3.398, 4.772, 5.079], [-1.707, 5.968, 5.073], [0.01, 0.017, 5.083], [-5.065, 5.995, 5.071], [-0.003, 4.788, 5.081], [-1.692, 1.196, 5.075], [1.714, 2.452, 6.715], [-1.698, 2.419, 6.732], [-1.723, 7.159, 6.755], [-3.42, 3.548, 6.77], [0.005, 3.583, 6.778], [-3.358, 8.412, 6.808], [-1.723, 5.862, 8.389], [-1.708, 1.217, 8.409], [-4.992, 6.076, 8.421], [0.033, 0.121, 8.448], [0.02, 4.753, 8.457], [-3.458, 4.669, 8.485], [-3.848, 3.658, 10.508], [-0.014, 4.293, 10.596], [-6.323, 4.998, 10.637], [-4.586, 7.438, 10.619], [-1.71, 1.963, 10.743], [-2.213, 5.995, 10.761], [0.265, 2.296, 12.094], [-2.541, 7.92, 12.089], [-1.963, 3.944, 12.106], [1.936, 4.682, 12.107], [-0.269, 6.347, 12.109], [-4.246, 5.517, 12.108], [-3.953, 3.531, 13.5], [-0.01, 4.32, 13.508], [-6.22, 5.11, 13.511], [-4.521, 7.502, 13.51], [-1.699, 1.923, 13.526], [-2.262, 5.923, 13.527], [-0.29, 6.316, 14.941], [1.965, 4.712, 14.94], [-2.546, 7.911, 14.941], [-1.981, 3.922, 14.94], [0.274, 2.322, 14.936], [-4.241, 5.515, 14.943], [-3.956, 3.521, 16.338], [-1.701, 1.924, 16.341], [-6.214, 5.116, 16.342], [-2.265, 5.914, 16.343], [-0.009, 4.318, 16.339], [-4.521, 7.508, 16.338], [-0.292, 6.307, 17.739], [1.966, 4.718, 17.739], [-2.545, 7.911, 17.741], [-1.982, 3.916, 17.744], [0.271, 2.323, 17.736], [-4.237, 5.516, 17.742]]}}, {"contact_face": "(110)", "contact_strains_percent": [-2.1, -2.1], "area_angstrom2": 64.8, "formula": "Al42As44B44Co42", "electron_barrier_eV": 1.26, "hole_barrier_eV": 0.5, "interface_energy_J_per_m2": 1.98, "k_mesh": [4, 4, 1], "largest_force_eV_per_angstrom": 0.055, "relaxation_settled": true, "thickest_mixed_layer_angstrom": 0.0, "contact_atoms": 84, "contact_atoms_over_3.6_angstrom_from_the_semiconductors": 60, "structure_from_the_learned_potential": {"lattice_angstrom": [[6.769, 4.786, 0.0], [-6.769, 4.786, 0.0], [4.498, 1.589, 32.925]], "species": ["Al", "Al", "Al", "Al", "Al", "Al", "Co", "Co", "Co", "Co", "Co", "Co", "Co", "Co", "Co", "Co", "Al", "Al", "Co", "Co", "Al", "Al", "Al", "Al", "B", "B", "B", "B", "As", "As", "As", "As", "As", "As", "As", "As", "B", "B", "B", "B", "B", "As", "B", "As", "B", "As", "B", "As", "B", "As", "B", "As", "B", "As", "B", "As", "B", "As", "B", "As", "B", "As", "B", "As", "B", "As", "B", "As", "B", "As", "B", "As", "B", "As", "B", "As", "B", "As", "B", "As", "B", "As", "B", "As", "B", "As", "B", "As", "B", "As", "B", "As", "B", "As", "B", "As", "B", "B", "B", "B", "As", "As", "As", "As", "As", "As", "As", "As", "B", "B", "B", "B", "Al", "Al", "Al", "Al", "Co", "Co", "Al", "Al", "Co", "Co", "Co", "Co", "Co", "Co", "Co", "Co", "Co", "Co", "Al", "Al", "Al", "Al", "Al", "Al", "Al", "Al", "Al", "Al", "Al", "Al", "Co", "Co", "Co", "Co", "Co", "Co", "Al", "Al", "Al", "Al", "Al", "Al", "Co", "Co", "Co", "Co", "Co", "Co", "Al", "Al", "Al", "Al", "Al", "Al", "Co", "Co", "Co", "Co", "Co", "Co"], "cartesian_positions_angstrom": [[-0.287, 1.333, -12.45], [-0.287, 6.12, -12.45], [-2.557, 2.947, -12.45], [-2.557, 7.733, -12.45], [1.96, 4.54, -12.424], [-4.809, 4.54, -12.424], [-2.543, 5.335, -12.477], [4.226, 5.335, -12.477], [-0.291, 3.729, -12.447], [-0.291, 8.516, -12.447], [1.958, 2.148, -12.44], [1.958, 6.935, -12.44], [-1.403, 2.119, -10.528], [-1.403, 6.905, -10.528], [3.085, 3.778, -10.46], [-3.684, 3.778, -10.46], [3.127, 6.162, -10.448], [-3.642, 6.162, -10.448], [0.796, 0.544, -10.405], [0.796, 5.33, -10.405], [5.329, 4.453, -10.39], [-1.44, 4.453, -10.39], [0.828, 2.962, -10.326], [0.828, 7.748, -10.326], [3.414, 4.688, -8.536], [-3.355, 4.688, -8.536], [6.759, 4.796, -8.453], [-0.01, 4.795, -8.453], [-1.688, 1.267, -8.39], [-1.688, 6.054, -8.39], [-5.071, 5.892, -8.296], [1.698, 5.893, -8.296], [-0.008, 8.364, -6.807], [-0.008, 3.578, -6.807], [3.397, 3.589, -6.795], [-3.372, 3.588, -6.795], [1.694, 2.432, -6.736], [1.694, 7.218, -6.736], [-1.698, 2.414, -6.704], [-1.699, 7.2, -6.704], [-3.384, 4.788, -5.086], [1.694, 5.985, -5.068], [0.002, 0.0, -5.091], [-1.69, 5.979, -5.061], [0.003, 4.787, -5.09], [-1.69, 1.192, -5.061], [3.386, 4.788, -5.085], [-5.076, 5.985, -5.068], [-1.692, 7.18, -3.384], [-3.384, 3.59, -3.384], [1.692, 2.393, -3.384], [0.0, 8.376, -3.384], [1.692, 7.18, -3.384], [0.0, 3.59, -3.384], [-1.692, 2.393, -3.384], [3.384, 3.59, -3.384], [-6.769, 4.786, -1.692], [-1.692, 5.983, -1.692], [3.384, 4.786, -1.692], [-5.077, 5.983, -1.692], [-3.384, 4.786, -1.692], [1.692, 5.983, -1.692], [0.0, 4.786, -1.692], [-1.692, 1.197, -1.692], [1.692, 2.393, 0.0], [0.0, 8.376, 0.0], [-1.692, 2.393, 0.0], [3.384, 3.59, 0.0], [-1.692, 7.18, 0.0], [-3.384, 3.59, 0.0], [1.692, 7.18, 0.0], [0.0, 3.59, 0.0], [3.384, 4.786, 1.692], [-5.077, 5.983, 1.692], [0.0, 4.786, 1.692], [-1.692, 1.197, 1.692], [-6.769, 4.786, 1.692], [-1.692, 5.983, 1.692], [-3.384, 4.786, 1.692], [1.692, 5.983, 1.692], [-1.692, 2.393, 3.384], [3.384, 3.59, 3.384], [1.692, 7.18, 3.384], [0.0, 3.59, 3.384], [1.692, 2.393, 3.384], [0.0, 8.376, 3.384], [-1.692, 7.18, 3.384], [-3.384, 3.59, 3.384], [-0.001, 4.784, 5.091], [-1.693, 1.19, 5.06], [-3.387, 4.786, 5.086], [1.69, 5.982, 5.068], [3.382, 4.787, 5.086], [-5.078, 5.983, 5.068], [0.001, -0.002, 5.091], [-1.694, 5.977, 5.061], [-1.704, 2.412, 6.702], [-1.704, 7.198, 6.703], [1.687, 2.428, 6.735], [1.688, 7.215, 6.735], [3.39, 3.585, 6.794], [-3.378, 3.585, 6.795], [-0.013, 3.575, 6.806], [-0.013, 8.362, 6.806], [-5.077, 5.888, 8.296], [1.692, 5.888, 8.296], [-1.695, 1.264, 8.389], [-1.695, 6.05, 8.389], [-0.017, 4.794, 8.452], [6.752, 4.794, 8.452], [3.408, 4.685, 8.535], [-3.361, 4.686, 8.535], [0.812, 7.744, 10.327], [0.812, 2.958, 10.327], [5.315, 4.449, 10.388], [-1.454, 4.449, 10.388], [0.782, 5.325, 10.4], [0.782, 0.539, 10.4], [3.114, 6.158, 10.45], [-3.655, 6.158, 10.45], [3.071, 3.774, 10.455], [-3.698, 3.774, 10.455], [-1.417, 2.115, 10.528], [-1.417, 6.901, 10.528], [1.942, 6.929, 12.441], [1.942, 2.143, 12.441], [-0.305, 8.512, 12.448], [-0.305, 3.726, 12.448], [-2.557, 5.33, 12.478], [4.212, 5.33, 12.478], [1.946, 4.535, 12.423], [-4.823, 4.535, 12.423], [-2.572, 7.729, 12.449], [-2.572, 2.943, 12.449], [-0.302, 1.33, 12.449], [-0.302, 6.116, 12.449], [3.075, 6.127, 14.45], [0.821, 2.935, 14.45], [0.821, 7.722, 14.45], [-1.434, 4.528, 14.454], [5.335, 4.528, 14.454], [-3.694, 6.127, 14.45], [0.823, 5.327, 14.455], [-1.434, 2.138, 14.466], [-1.434, 6.924, 14.466], [-3.694, 3.734, 14.46], [3.075, 3.734, 14.46], [-5.946, 5.327, 14.455], [1.948, 4.53, 16.462], [-0.306, 1.338, 16.462], [-0.306, 6.125, 16.462], [-2.563, 2.934, 16.462], [-2.563, 7.721, 16.462], [-4.82, 4.53, 16.462], [-0.306, 3.732, 16.464], [4.206, 5.328, 16.463], [-2.563, 5.328, 16.463], [1.95, 6.924, 16.461], [1.95, 2.137, 16.461], [-0.306, 8.519, 16.464], [0.819, 2.935, 18.475], [5.334, 4.53, 18.475], [-1.435, 4.53, 18.475], [3.079, 6.123, 18.47], [-3.69, 6.123, 18.47], [0.819, 7.722, 18.475], [-1.433, 2.136, 18.47], [3.079, 3.732, 18.46], [-3.69, 3.732, 18.46], [0.819, 5.328, 18.465], [-5.95, 5.328, 18.465], [-1.433, 6.922, 18.47]]}, "structure_relaxed_in_r2scan": {"lattice_angstrom": [[6.769, 4.786, 0.0], [-6.769, 4.786, 0.0], [4.501, 1.602, 32.958]], "species": ["Al", "Al", "Al", "Al", "Al", "Al", "Co", "Co", "Co", "Co", "Co", "Co", "Co", "Co", "Co", "Co", "Al", "Al", "Co", "Co", "Al", "Al", "Al", "Al", "B", "B", "B", "B", "As", "As", "As", "As", "As", "As", "As", "As", "B", "B", "B", "B", "B", "As", "B", "As", "B", "As", "B", "As", "B", "As", "B", "As", "B", "As", "B", "As", "B", "As", "B", "As", "B", "As", "B", "As", "B", "As", "B", "As", "B", "As", "B", "As", "B", "As", "B", "As", "B", "As", "B", "As", "B", "As", "B", "As", "B", "As", "B", "As", "B", "As", "B", "As", "B", "As", "B", "As", "B", "B", "B", "B", "As", "As", "As", "As", "As", "As", "As", "As", "B", "B", "B", "B", "Al", "Al", "Al", "Al", "Co", "Co", "Al", "Al", "Co", "Co", "Co", "Co", "Co", "Co", "Co", "Co", "Co", "Co", "Al", "Al", "Al", "Al", "Al", "Al", "Al", "Al", "Al", "Al", "Al", "Al", "Co", "Co", "Co", "Co", "Co", "Co", "Al", "Al", "Al", "Al", "Al", "Al", "Co", "Co", "Co", "Co", "Co", "Co", "Al", "Al", "Al", "Al", "Al", "Al", "Co", "Co", "Co", "Co", "Co", "Co"], "cartesian_positions_angstrom": [[-0.296, 1.323, -12.442], [-0.296, 6.11, -12.442], [-2.563, 2.932, -12.439], [-2.563, 7.718, -12.439], [1.965, 4.514, -12.41], [-4.804, 4.514, -12.41], [-2.546, 5.317, -12.5], [4.223, 5.317, -12.5], [-0.292, 3.718, -12.461], [-0.292, 8.505, -12.461], [1.95, 2.126, -12.448], [1.95, 6.912, -12.447], [-1.407, 2.104, -10.517], [-1.407, 6.891, -10.517], [3.076, 3.745, -10.409], [-3.693, 3.745, -10.409], [3.127, 6.125, -10.486], [-3.642, 6.125, -10.486], [0.795, 0.528, -10.415], [0.795, 5.315, -10.415], [5.323, 4.444, -10.418], [-1.446, 4.444, -10.418], [0.814, 2.948, -10.338], [0.814, 7.735, -10.338], [3.428, 4.718, -8.526], [-3.341, 4.718, -8.526], [6.777, 4.8, -8.442], [0.008, 4.8, -8.442], [-1.666, 1.248, -8.37], [-1.666, 6.034, -8.37], [-5.056, 5.904, -8.296], [1.712, 5.904, -8.296], [-0.002, 8.366, -6.782], [-0.002, 3.58, -6.782], [3.394, 3.592, -6.784], [-3.375, 3.592, -6.784], [1.692, 2.438, -6.726], [1.692, 7.225, -6.726], [-1.695, 2.42, -6.7], [-1.695, 7.206, -6.7], [-3.384, 4.79, -5.082], [1.694, 5.983, -5.068], [0.002, 0.006, -5.085], [-1.692, 5.98, -5.06], [0.002, 4.792, -5.085], [-1.692, 1.193, -5.06], [3.385, 4.79, -5.082], [-5.075, 5.983, -5.068], [-1.692, 7.18, -3.384], [-3.384, 3.59, -3.384], [1.692, 2.393, -3.384], [0.0, 8.376, -3.384], [1.692, 7.18, -3.384], [0.0, 3.59, -3.384], [-1.692, 2.393, -3.384], [3.384, 3.59, -3.384], [-6.769, 4.786, -1.692], [-1.692, 5.983, -1.692], [3.384, 4.786, -1.692], [-5.077, 5.983, -1.692], [-3.384, 4.786, -1.692], [1.692, 5.983, -1.692], [0.0, 4.786, -1.692], [-1.692, 1.197, -1.692], [1.692, 2.393, 0.0], [0.0, 8.376, 0.0], [-1.692, 2.393, 0.0], [3.384, 3.59, 0.0], [-1.692, 7.18, 0.0], [-3.384, 3.59, 0.0], [1.692, 7.18, 0.0], [0.0, 3.59, 0.0], [3.384, 4.786, 1.692], [-5.077, 5.983, 1.692], [0.0, 4.786, 1.692], [-1.692, 1.197, 1.692], [-6.769, 4.786, 1.692], [-1.692, 5.983, 1.692], [-3.384, 4.786, 1.692], [1.692, 5.983, 1.692], [-1.692, 2.393, 3.384], [3.384, 3.59, 3.384], [1.692, 7.18, 3.384], [0.0, 3.59, 3.384], [1.692, 2.393, 3.384], [0.0, 8.376, 3.384], [-1.692, 7.18, 3.384], [-3.384, 3.59, 3.384], [0.0, 4.792, 5.084], [-1.694, 1.192, 5.058], [-3.386, 4.79, 5.081], [1.692, 5.982, 5.067], [3.383, 4.789, 5.082], [-5.077, 5.982, 5.067], [-0.001, 0.005, 5.084], [-1.694, 5.978, 5.058], [-1.7, 2.419, 6.697], [-1.7, 7.205, 6.697], [1.688, 2.438, 6.724], [1.688, 7.224, 6.724], [3.39, 3.59, 6.782], [-3.379, 3.59, 6.782], [-0.007, 3.578, 6.78], [-0.007, 8.365, 6.78], [-5.063, 5.902, 8.292], [1.706, 5.902, 8.292], [-1.672, 1.248, 8.367], [-1.672, 6.034, 8.367], [0.002, 4.798, 8.439], [6.771, 4.798, 8.439], [3.422, 4.717, 8.523], [-3.347, 4.717, 8.523], [0.801, 7.737, 10.332], [0.801, 2.95, 10.332], [5.311, 4.446, 10.413], [-1.458, 4.446, 10.413], [0.784, 5.316, 10.41], [0.784, 0.53, 10.41], [3.116, 6.128, 10.479], [-3.653, 6.128, 10.479], [3.064, 3.747, 10.405], [-3.705, 3.747, 10.405], [-1.418, 2.106, 10.512], [-1.418, 6.892, 10.512], [1.938, 6.916, 12.439], [1.938, 2.129, 12.439], [-0.304, 8.508, 12.454], [-0.304, 3.722, 12.454], [-2.559, 5.32, 12.492], [4.21, 5.32, 12.492], [1.953, 4.517, 12.404], [-4.816, 4.517, 12.404], [-2.575, 7.721, 12.432], [-2.575, 2.935, 12.432], [-0.308, 1.326, 12.435], [-0.308, 6.113, 12.435], [3.073, 6.122, 14.451], [0.821, 2.928, 14.45], [0.821, 7.715, 14.45], [-1.432, 4.523, 14.458], [5.337, 4.523, 14.458], [-3.696, 6.122, 14.451], [0.822, 5.32, 14.458], [-1.434, 2.133, 14.471], [-1.434, 6.92, 14.471], [-3.695, 3.726, 14.463], [3.074, 3.726, 14.463], [-5.947, 5.32, 14.458], [1.948, 4.526, 16.473], [-0.307, 1.334, 16.475], [-0.307, 6.121, 16.475], [-2.563, 2.93, 16.475], [-2.563, 7.717, 16.475], [-4.821, 4.526, 16.473], [-0.307, 3.727, 16.476], [4.206, 5.324, 16.474], [-2.564, 5.324, 16.474], [1.948, 6.918, 16.472], [1.948, 2.132, 16.472], [-0.307, 8.514, 16.476], [0.817, 2.932, 18.499], [5.334, 4.526, 18.5], [-1.435, 4.526, 18.5], [3.08, 6.12, 18.492], [-3.689, 6.12, 18.492], [0.817, 7.718, 18.499], [-1.434, 2.131, 18.492], [3.078, 3.73, 18.478], [-3.691, 3.73, 18.478], [0.818, 5.323, 18.486], [-5.951, 5.323, 18.486], [-1.434, 6.917, 18.492]]}}], "notes_on_the_results": {"notes": ["at hole barriers under 0.23 eV the Fermi level is inside r²SCAN's own valence band, whose holes may hold the barrier up", "the search could add or remove atoms at the chemical potentials given, as if from a reservoir, and the interface energy includes what that gained; had the two crystals been their only source, with pure elements left over, the same cells would give 2.02 J/m², or less if those elements reacted in turn"]}, "run_times": ["structure search with the learned potential PET-MAD, 5 runs (119 to 172 atoms): 724 to 1,601 s each on 16 vCPUs (AMD EPYC).", "r²SCAN relaxation in our DFT code, 2 runs (120 to 172 atoms): 81 to 246 s each on 16 vCPUs (Intel Xeon).", "r²SCAN single point in our DFT code (120 atoms): 594 s on 16 vCPUs (AMD EPYC).", "r²SCAN single point in our DFT code (172 atoms): 273 s on 16 vCPUs (AMD EPYC)."]}